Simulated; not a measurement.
{"formula": "La2ScMg6", "space_group": "P6/mmm", "property": "relaxed structure and formation energy", "method": {"name": "r²SCAN", "program": "dft", "known_error": "On alloys and other crystals with few anions or none in our tests, it missed measured formation enthalpies by 0.05 eV per atom and volumes by 1.5% on average. Its competing phases and elements may have used any of our builds. Put on one zero, their energies agreed within 0.13 meV per atom in nine of ten, but about one magnetic run in fifty ended in another state."}, "notes": ["A learned potential took the relaxation's first steps, and DFT finished it. No distortion of lower symmetry was looked for, except any that an order of spins or orbitals brings, so the crystal may be unstable against one.", "The hull is built from a list of measured and predicted phases of these elements, in the same method. Most of those were relaxed by a learned potential and then loosely by DFT, which in a few left the potential's cell as it was.", "In our tests the cohesive energies of 22 transition metals missed by 0.4 eV per atom on average, and a compound carries its elements' errors in proportion.", "The states at the Fermi level are averaged over about 0.1 eV.", "The formation energy is relative to double hcp La, hcp Sc (ferromagnetic in r²SCAN, unlike the real metal; the moments lower that metal by about 40 meV per Sc atom) and hcp Mg.", "Our list of phases has no other structure of this formula, so none was compared."], "values": {"formation_energy_eV_per_atom": -0.065, "energy_above_hull_meV_per_atom": 70, "cohesive_energy_eV_per_atom": 2.53, "band_gap_eV": 0.0, "states_at_fermi_level_per_eV_per_atom": 0.89, "unenhanced_sommerfeld_coefficient_mJ_per_K2_per_mol_of_atoms": 2.1, "density_g_per_cm3": 3.23, "volume_Å3_per_atom": 26.74, "magnetic_order": "none", "dimensions_of_bonding": 3, "is_polar": false, "nearest_neighbours_Å": {"Mg–Mg": 2.95, "La–La": 3.3, "Sc–Sc": 3.3}, "neighbours": {"La": "2 La at 3.30 Å and 12 Mg at 3.53 Å", "Sc": "2 Sc at 3.30 Å and 12 Mg at 3.38 Å", "Mg": "5 Mg (2 at 2.95, 1 at 3.29 and 2 at 3.30 Å), 2 Sc at 3.38 Å and 4 La at 3.53 Å"}, "lowest_mixture_of_other_formulas": [{"formula": "LaMg3", "space_group": "Fm-3m", "share_of_atoms": 0.889, "formation_energy_eV_per_atom": -0.152, "structure_is_from": "the Materials Project"}, {"formula": "Sc", "share_of_atoms": 0.111}], "energy_above_that_mixture_meV_per_atom": 70}, "structure": {"cell": {"a": 9.182, "c": 3.296}, "sites": [["La", "2c", "1/3", "2/3", 0], ["Sc", "1a", 0, 0, 0], ["Mg", "6k", 0.3209, 0, 0.5]], "relaxed_in": "r²SCAN", "before_relaxation": {"source": "a calculated one from the Alexandria database", "space_group": "P6/mmm", "cell": {"a": 9.166, "c": 3.303}, "sites": [["La", "2c", "1/3", "2/3", 0], ["Sc", "1a", 0, 0, 0], ["Mg", "6k", 0.322, 0, 0.5]]}}, "notes_on_the_results": {"notes": ["No lower state came from starting with parallel or opposed spins."]}, "run_times": {"relaxation_and_ground_state": ["The learned potential PET-MAD, first guess at the structure, which DFT may not use (9 atoms): 12 s on 4 vCPUs (AMD EPYC).", "r²SCAN single point, 7 runs (9 atoms): from 12 s (300 k-points, light settings) to 43 s (300 k-points, spin-polarised, light settings) on 4 vCPUs (AMD EPYC), summing to 2.8 min.", "r²SCAN single point, 3 runs (18 atoms, spin-polarised, light settings): from 11 s (150 k-points) to 23 s (216 k-points) on 16 vCPUs (AMD EPYC), summing to 49 s.", "r²SCAN relaxation (9 atoms, 192 k-points, 5 steps): 19 s on 4 vCPUs (AMD EPYC).", "r²SCAN single point with band energies (9 atoms, 300 k-points, bands at 108 k-points): 8 s on 16 vCPUs (AMD EPYC).", "Together these used 29 vCPU-minutes."]}}